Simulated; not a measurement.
{"defect": "a vacancy of O", "place": "2.8 Å into the amorphous SiO₂ from interface 1, the upper (001) face of Si₀.₇₅Ge₀.₂₅ under SiO₂", "stack": "HfO₂/SiO₂ on Si₀.₇₅Ge₀.₂₅(001)", "series": ["the O vacancy in a stack of HfO₂/SiO₂ on Si₀.₇₅Ge₀.₂₅(001), by its depth at interface 1, the upper (001) face of Si₀.₇₅Ge₀.₂₅ under SiO₂"], "model": "The clean cell has 289 atoms and is 10.9 × 10.9 Å in the plane. It repeats 16 Å of Si₀.₇₅Ge₀.₂₅, 6 Å of amorphous SiO₂, 10 Å of amorphous HfO₂ and 6 Å of amorphous SiO₂, with no vacuum. The cell is a periodic stack of 16 Å of Si₀.₇₅Ge₀.₂₅(001), at Si's r²SCAN lattice in the plane, and 10 Å of amorphous HfO₂, of about 9.5 g/cm³, with 6 Å of amorphous SiO₂ between them on each side. The alloy is ordered, and its outermost plane on each face is all Si. The channel's two faces have 24 Si–O and 4 Si–H bonds, and 2 Si–Si between their own atoms. The film has just enough oxygen to close every shell. The learned potentials NEP89 and PET-MAD melted the film and cooled it over about 160 ps, with restraints that kept the faces' chosen bonds, the layers and a small dipole, and kept it from crystallising. It was chosen from several such quenches for a clean gap and a weak field in the channel, in r²SCAN, as HfO₂/SiO₂ on Si(001), whose elements were then changed. r²SCAN made and undid 12 defects in it, to let it settle, and relaxed its atoms and its period. A real interface has many local structures, and this is only one model.", "method": "Plane-wave PAW DFT in our DFT code, with waves that fade out about a cutoff of 510 eV and end at 561, the one k-point (¼, ¼, ¼) and 0.01 eV of Gaussian smearing. The meta-GGA r²SCAN and the screened hybrid HSE06 each relaxed all the atoms, at a fixed lattice. The learned potential PET-MAD, which knows no charge, relaxed 48 starts near this site and proposed 19 forms. Rough neutral single points, and then the relaxed states' orbitals, suggested which charges could be stable with the Fermi level between about -1.6 and 2.5 eV on HSE06's scale below. No charge past ±4 was tried, nor past ±2 in a cell that differs from the clean one only by an O atom or an added H. r²SCAN relaxed the likeliest forms, and some that were built by rule, with the charge +2 or 0. In each charge that it held, it also relaxed any new form among the lowest two that another learned potential found from those forms and 32 or more distortions. That search had two rounds, whose starts and forms are counted together, repeats included. The second had more and other distortions, and handed up to twice as many forms to r²SCAN. HSE06 relaxed the lowest of them and further starts, with the charge 0. Each charge's lowest state was then solved again, in every functional, with a free spin and a search for lower electronic states. A charge counts only if it stays at the defect. Its periodic images are removed by this study's own solution of Komsa and Pasquarello's model, with a Gaussian charge and a fitted dipole between layers of calculated permittivity, lined up at the far atoms. As a check, HSE06 relaxed each state again in a cell of twice the area, without that search. A layer's band edges are calculated apart, in the same functional on a k-mesh, and lined up by the potential at its inner atoms. They are the bulk material's, and lack a thin layer's confinement, though a monolayer's are those of the lone sheet. A crystal's have r²SCAN's shift from spin–orbit coupling, which nothing else has, and a glass's lie in the tails of its bands. No energy has vibrations or temperature.", "known_errors": "Against 10 measured levels of dangling bonds at Si and SiC under SiO₂, HSE06 was 0.58 eV off on average (28% of the gap). That failed our check, as it did no better between like cases than predicting no change. On Si its +1/0 levels were on average 0.31 eV too low (28%), and its 0/−1 levels 0.13 eV too high (12%). On SiC those of a C adatom over a second-layer C, which may not be the measured centre, were 2.01 eV too high (62%). Against 46 measured levels of main-group defects in bulk crystals, placed in the middle of such stacks' channels, HSE06 gave a value for 43, and was 0.13 eV off on average (7% of the gap). That missed our marks, but beat predicting no change between like cases. Against 24 measured levels of transition metals placed likewise, HSE06 was 0.18 eV off on average (13% of the gap). That passed our check. Against 9 measured levels in insulators, which are less surely assigned, HSE06 gave a value for 7, and was 0.54 eV off on average (8% of the insulator's calculated gap), mostly too low. That missed our marks, but beat predicting no change between like cases. Against 36 measured valence offsets at insulators, HSE06 was 0.73 eV off on average (36% of their size), mostly too low. That missed our marks, but beat predicting no change between like cases. HSE06's isotropic hyperfine couplings were a median of 22% from 9 measured ones. That missed our marks, but beat predicting no change between like cases. This stack's HSE06 barrier for holes from amorphous HfO₂ into amorphous SiO₂, as a mean over its interfaces, is 0.54 eV (53%) under the median of 2 laboratories' measurements. A 4×4 k-mesh moved r²SCAN's formation energies of seven defects by up to 0.03 eV (about 1%) in a stack on Si that is 12 Å wide, and a Si vacancy's by 0.18 eV (about 5%) in one of 11 Å. The search for forms had one round unless the method says two, and it can miss a lower one, above all in a glass. After one round, a harder search put some charge over 0.1 eV lower in r²SCAN in 18 of 70 random defects, by 0.55 eV on average (19% of those formation energies) and up to 1.3. After two, a third round did so in 8 of 50 others, by 0.47 eV on average (23% of those formation energies) and up to 1.0. A state with fewer than two unpaired electrons had our DFT code's light search for lower electronic states, and its standard one lowered none of 180 such states. In 139 defects, VASP's r²SCAN levels on the same structures differed by 0.02 eV on average (0.8% of the first layer's HSE06 gap).", "notes": ["Other charges were tried only in r²SCAN, which gave none that HSE06 took up. This cell can't show a shallow level.", "The defect may have further levels in its own layer's wider gap, since a charge whose orbital lies in the bands of Si₀.₇₅Ge₀.₂₅ can't be kept on it here."], "conventions": "Edges, levels and orbitals count from each functional's own valence edge of Si₀.₇₅Ge₀.₂₅, where that layer comes nearest to the defect. A formation energy has the Fermi level there, and exchanges atoms with O₂ molecules. Atoms keep their numbers in the clean stack. The near atoms' places count from the defect's centre, with z across the layers. Each is at its periodic image nearest that, so a bond may cross the cell's edge. An IAO charge is an atom's charge in our DFT code's intrinsic atomic orbitals.", "the_site_in_the_clean_stack_in_HSE06": {"atoms": [{"atom": "O237", "bonds_angstrom": ["Si 1.633", "Si 1.641"], "bond_angles_degrees": [165.8], "iao_charge": -0.92}], "distances_between_its_neighbours_angstrom": [3.25]}, "band_edges_eV": {"HSE06": {"Si₀.₇₅Ge₀.₂₅": {"valence": 0.0, "conduction": 0.91}, "amorphous SiO₂": {"valence": -4.01, "conduction": 3.46}, "amorphous HfO₂": {"valence": -3.45, "conduction": 2.1}}, "HISS": {"Si₀.₇₅Ge₀.₂₅": {"valence": 0.0, "conduction": 1.17}, "amorphous SiO₂": {"valence": -4.54, "conduction": 4.01}, "amorphous HfO₂": {"valence": -3.9, "conduction": 2.45}}, "TASK": {"Si₀.₇₅Ge₀.₂₅": {"valence": 0.0, "conduction": 0.84}, "amorphous SiO₂": {"valence": -3.78, "conduction": 4.72}, "amorphous HfO₂": {"valence": -3.18, "conduction": 2.13}}, "r²SCAN": {"Si₀.₇₅Ge₀.₂₅": {"valence": 0.0, "conduction": 0.57}, "amorphous SiO₂": {"valence": -3.4, "conduction": 2.96}, "amorphous HfO₂": {"valence": -2.92, "conduction": 1.53}}, "G₀W₀ from HSE06, in the bulk crystal, on HSE06's scale, with no like correction to the defect's levels": {"known_error": "G₀W₀'s edges aren't shown to be better than the hybrids'. It has no vertex terms or vibrations, its gap of Si is 1.41 eV, or 26% over the 1.12 measured at room temperature, and a start from r²SCAN made seven crystals' gaps 6 to 15% narrower.", "Si₀.₇₅Ge₀.₂₅": {"valence": -0.55, "conduction": 0.63}}}, "lowest held charges as the Fermi level rises through the gap of Si₀.₇₅Ge₀.₂₅": {"HSE06": ["0"], "HISS": ["0"], "TASK": ["0"], "r²SCAN": ["0"]}, "charge_states": [{"charge": "0", "formation_energy_eV": {"HSE06": 6.18, "HISS": 6.64, "r²SCAN": 6.33}, "in_HSE06": {"net_spin_moment_mu_B": 0, "atoms": [{"atom": "Si251", "bonds_angstrom": {"O289": 1.618, "O105": 1.63, "O220": 1.648}, "bond_angles_degrees": [100.4, 103.2, 107.3], "iao_charge": 1.38, "iao_charge_in_the_clean_stack": 1.84}, {"atom": "Si217", "bonds_angstrom": {"O221": 1.614, "O129": 1.645, "O272": 1.682}, "bond_angles_degrees": [101.8, 105.3, 110.2], "iao_charge": 1.38, "iao_charge_in_the_clean_stack": 1.82}], "distances_across_the_defect_angstrom": {"Si251–Si217": 2.69}, "largest_move_of_a_host_atom_angstrom": {"within 5 Å": 0.37, "beyond": 0.13}, "included_correction_for_periodic_images_eV": 0.0, "near_atoms_angstrom": {"Si251": [-1.14, -0.54, -0.42], "Si217": [1.1, 0.88, 0.03], "O221": [1.29, 1.04, 1.62], "O289": [-1.46, -1.77, 0.58], "O105": [-0.9, -1.17, -1.9], "O129": [0.72, 2.39, -0.52], "O220": [-2.63, 0.15, -0.54], "O272": [2.66, 0.46, -0.47], "O97": [0.64, 0.67, -2.88], "O190": [-1.44, 1.07, 2.56], "Si94": [-0.47, -0.48, -3.31], "O156": [2.17, -2.23, 1.38], "Hf260": [0.44, 0.97, 3.33], "O259": [0.81, -1.08, 3.45], "Si138": [-1.65, -2.82, 1.79], "Si189": [1.17, -2.46, 2.6], "O262": [-0.11, -3.27, 2.1]}}, "change of HSE06's formation energy in a cell of twice the area, eV": -0.03}], "to_add_to_HSE06's_formation_energies_eV": {"with O from amorphous SiO₂ that is in equilibrium with the element Si": -4.29}, "charges_tried_and_not_held": {"r²SCAN": {"+2": "a hole lay in the stack's own filled states, wholly or in part"}}, "agreement_of_the_functionals": {"formation_energies_of_one_sign": "1 of 1"}, "run_times": ["r²SCAN relaxation in our DFT code, 9 runs (288 to 289 atoms): 197 to 865 s each on 16 vCPUs (AMD EPYC, Intel Xeon, Intel Xeon 6975P-C).", "search of the defect's forms with the learned potential PET-MAD, 2 runs (288 atoms): 402 to 570 s each on 16 vCPUs (AMD EPYC).", "r²SCAN single point with a search for lower states in our DFT code, 2 runs (288 to 289 atoms): 242 to 813 s each on 32 vCPUs (AMD EPYC, AMD EPYC 9755).", "r²SCAN rough single points on the proposed forms in our DFT code, 6 runs (288 atoms): 127 to 318 s each on 16 vCPUs (AMD EPYC, Intel Xeon, Intel Xeon 6975P-C).", "relaxations with a learned potential, and not DFT, 2 runs (288 atoms): 6 to 14 s each on one shared H100.", "HSE06 relaxation in our DFT code, 2 runs (288 to 289 atoms): 498 to 642 s each on 32 vCPUs (AMD EPYC).", "HSE06 single point with a search for lower states in our DFT code (289 atoms): 87 s on one H200.", "HSE06 single point with a search for lower states in our DFT code (288 atoms): 80 s on one H100.", "HISS single point with a search for lower states in our DFT code, 2 runs (288 to 289 atoms): 105 to 132 s each on one H100.", "TASK single point with a search for lower states in our DFT code (288 atoms): 34 s on one H100.", "TASK single point with a search for lower states in our DFT code (289 atoms): 222 s on 32 vCPUs (AMD EPYC).", "HSE06 relaxation in our DFT code, 2 runs (577 to 578 atoms): 80 to 82 s each on one H100."]}